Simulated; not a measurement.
{"conductor": "Os (hcp)", "boundary": "(11-24)[1-100] symmetric tilt boundary", "disorientation_deg": 77, "series": ["The resistance of grain boundaries in Os (hcp): symmetric tilt about [1-100]", "The resistance of grain boundaries in Os (hcp): twins by 180° about the boundary's normal", "The resistance of the (11-24)[1-100] symmetric tilt boundary in hcp conductors"], "method": "Landauer transmission at zero bias between two semi-infinite perfect crystals, from plane-wave PAW DFT in our DFT code, in r²SCAN, PBEsol, LAK (the meta-GGA of Lebeda, Aschebrock and Kümmel) and PBEsol+SOC (with spin–orbit coupling), all on one structure. The junction's potential comes from a slab of 118 atoms, with about 15 Å or more of each crystal, k-points that span 38 Å or more, a Gaussian smearing of 0.1 eV and no search for lower electronic states. Each crystal's potential comes from a bulk run of its own. The plane waves fade out smoothly around 540 eV in r²SCAN, 330 eV in PBEsol, 570 eV in LAK and 330 eV in PBEsol+SOC. The conductance per area, G, is averaged over the electrons' energies at 300 K, with the atoms at rest, and is summed over 380 inequivalent k-points in r²SCAN, which the program refined. With G₁ and G₂ the perfect crystals' ballistic conductances, the specific resistance is 1/G − (1/G₁ + 1/G₂)/2, a formula that takes the arriving electrons' directions to be randomised. 1 fΩ m² is 10⁻¹⁵ Ω m². In r²SCAN, PBEsol, LAK and PBEsol+SOC we left out the program's second self-consistent run, at 300 K and on refined k-points.", "structure_found_by": "The clean boundary is flat, ordered and at 0 K. 883 trials on interatomic potentials, ranked by the learned potential PET-MAD, proposed its forms. r²SCAN relaxed the best in a periodic bicrystal, whose boundaries are about 12 Å apart, and this is the lowest that ended soundly, or the simplest that ties with it. It was then set between two perfect crystals at r²SCAN's lattice, which were held at the offset of that bicrystal's grains, and r²SCAN relaxed the 20 Å between them again, in a slab with about 7 Å or more of each.", "tests": "On 15 ordered grain boundaries in 11 conductors, 25 Å of each crystal in the slab changed the resistance by at most 0.5%. Relaxing a region about 10 Å thicker around each of those boundaries changed its resistance by at most 2%. As a second code, SIESTA with TBtrans repeated 200 of our smaller ordered boundaries in PBEsol, on the same structures and by the same formula. Of those, 95 had a guest, and 183 were drawn at random. It gave no result on 2 more. Our DFT code's whole resistance differed from SIESTA's by a median 1.3%, and by at most 20%.", "lab_check": "This method missed its lab check. As a share of what measured polycrystals show for each boundary crossed, which is itself uncertain by up to twofold, the median resistance of clean coincidence boundaries was about 90% in Al, 20% in Cu and 20% in Ni. Against less certain measurements it was about 50% in Au and 80% in Mo. Aluminium's coherent twin resisted 9 times as much as in its one measurement, in each of two programs. Earlier studies by this method missed too, as real boundaries in bulk metals resisted more than the calculated ones.", "doubts": ["Some of these results are doubtful; see the notes after them."], "results": {"r²SCAN": {"specific_resistance_fOhm_m2": 1.19, "conductance_per_fOhm_m2": 0.5348, "perfect_crystal's_ballistic_conductance_per_fOhm_m2": 1.47, "percent_of_channels_reflected": 63.7, "program's_estimate_of_the_k_sum's_error_in_the_conductance_percent": 0.8}, "PBEsol": {"specific_resistance_fOhm_m2": 1.15, "conductance_per_fOhm_m2": 0.5473, "perfect_crystal's_ballistic_conductance_per_fOhm_m2": 1.48, "percent_of_channels_reflected": 63.0, "program's_estimate_of_the_k_sum's_error_in_the_conductance_percent": 0.8}, "LAK": {"specific_resistance_fOhm_m2": 1.3, "conductance_per_fOhm_m2": 0.5005, "perfect_crystal's_ballistic_conductance_per_fOhm_m2": 1.44, "percent_of_channels_reflected": 65.3, "program's_estimate_of_the_k_sum's_error_in_the_conductance_percent": 1.0}, "PBEsol+SOC": {"specific_resistance_fOhm_m2": 1.2, "conductance_per_fOhm_m2": 0.5246, "perfect_crystal's_ballistic_conductance_per_fOhm_m2": 1.41, "percent_of_channels_reflected": 62.8, "program's_estimate_of_the_k_sum's_error_in_the_conductance_percent": 0.9}}, "range_across_methods_as_percent_of_their_mean": 12.6, "resistivity_that_one_such_boundary_across_a_line_every_10_nm_would_add_uOhm_cm": {"r²SCAN": 11.9, "PBEsol": 11.5, "LAK": 13.0, "PBEsol+SOC": 12.0}, "copper_calculated_likewise": {"boundary": "Σ5 (210)[001] symmetric tilt boundary", "specific_resistance_fOhm_m2": {"r²SCAN": 0.142, "PBEsol": 0.14, "LAK": 0.146}, "this_boundary's_over_that": {"r²SCAN": 8.4, "PBEsol": 8.2, "LAK": 8.9}}, "the_boundary": {"about": "In r²SCAN, for the clean boundary in the periodic bicrystal. A bond joins atoms within 3.28 Å. An atom is disturbed if its neighbours lie, as a root mean square, over a tenth of the shortest bond from their places in either grain.", "lattice_constants_A": [2.738, 2.738, 4.318], "energy_J_m2": 2.412, "excess_volume_A3_per_A2": 0.36, "repeat's_area_A2": 33.1, "the_boundary's_plane_is": "a mirror", "disturbed_atoms_per_nm2": 30.2, "net_bonds_missing_per_nm2": 18.1, "shortest_distances_A": {"bicrystal": {"Os–Os": 2.38}, "bulk": {"Os–Os": 2.68}}}, "its_electrons": {"method": "r²SCAN", "percent_reflected_at_0.15_eV_below_the_Fermi_level_at_it_and_0.15_eV_above": [63, 64, 63], "least_and_most_Bader_charge_e": {"between_the_crystals": {"Os": [-0.02, 0.01]}, "in_the_lower_crystal": {"Os": 0.0}}}, "structure": {"repeat_in_the_plane_A": [[4.7424, 0.0, 0.0], [0.0, 6.9734, 0.0]], "lower_crystal": {"fills_the_heights_below_A": 2.3, "vectors_A": [[4.7424, 0.0, 0.0], [0.0, 6.9734, 0.0], [-2.3712, 1.075, 0.8476]], "atoms_A": [["Os", -0.79, 3.893, 7.809], ["Os", 0.79, 5.23, 6.114]]}, "atoms_between_A": [["Os", 3.955, 4.397, 2.739], ["Os", 0.788, 0.91, 2.739], ["Os", 1.58, 5.488, 3.571], ["Os", 3.163, 2.001, 3.571], ["Os", 3.95, 6.565, 4.418], ["Os", 0.792, 3.078, 4.418], ["Os", 1.581, 0.666, 5.258], ["Os", 3.162, 4.153, 5.258], ["Os", 0.785, 5.213, 6.129], ["Os", 3.957, 1.726, 6.129], ["Os", 3.169, 6.303, 6.962], ["Os", 1.573, 2.817, 6.962], ["Os", 0.793, 0.393, 7.819], ["Os", 3.95, 3.88, 7.819], ["Os", 1.617, 4.958, 8.614], ["Os", 3.125, 1.471, 8.614], ["Os", 0.811, 2.541, 9.576], ["Os", 3.932, 6.028, 9.576], ["Os", 1.602, 0.174, 10.391], ["Os", 3.141, 3.661, 10.391], ["Os", 3.954, 1.198, 11.04], ["Os", 0.788, 4.685, 11.04], ["Os", 3.148, 5.676, 12.227], ["Os", 1.594, 2.19, 12.227], ["Os", 3.954, 1.198, 13.415], ["Os", 0.788, 4.685, 13.415], ["Os", 3.141, 3.661, 14.064], ["Os", 1.602, 0.174, 14.064], ["Os", 3.932, 6.028, 14.879], ["Os", 0.811, 2.541, 14.879], ["Os", 3.125, 1.471, 15.841], ["Os", 1.617, 4.958, 15.841], ["Os", 0.793, 0.393, 16.636], ["Os", 3.95, 3.88, 16.636], ["Os", 1.573, 2.817, 17.493], ["Os", 3.169, 6.303, 17.493], ["Os", 3.957, 1.726, 18.326], ["Os", 0.785, 5.213, 18.326], ["Os", 3.162, 4.153, 19.197], ["Os", 1.581, 0.666, 19.197], ["Os", 0.792, 3.078, 20.037], ["Os", 3.95, 6.565, 20.037], ["Os", 3.163, 2.001, 20.884], ["Os", 1.58, 5.488, 20.884], ["Os", 0.788, 0.91, 21.716], ["Os", 3.955, 4.397, 21.716]], "upper_crystal": {"fills_the_heights_above_A": 22.155, "vectors_A": [[-4.7424, 0.0, 0.0], [0.0, -6.9734, 0.0], [2.3712, -1.075, 0.8476]], "atoms_A": [["Os", 5.533, 3.08, 20.036], ["Os", 3.952, 1.743, 18.341]]}}, "notes_on_the_results": {"doubts": ["In the transmission's longer slab r²SCAN leaves a force of 0.24 eV/Å on a relaxed atom."]}, "run_times": ["r²SCAN relaxation between two leads, in our DFT code (78 atoms): 95 s on 32 vCPUs (AMD EPYC).", "r²SCAN transmission in our DFT code (118 atoms): 835 s on 32 vCPUs (Intel Xeon).", "PBEsol transmission in our DFT code (118 atoms): 1,010 s on 32 vCPUs (AMD EPYC 9755).", "LAK transmission in our DFT code (118 atoms): 1,036 s on 32 vCPUs (AMD EPYC 9755).", "PBEsol+SOC transmission in our DFT code (118 atoms): 171 s on one H100."]}